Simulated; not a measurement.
{"formula": "Ba2SiSe4", "space_group": "Ama2", "property": "orbital make-up of the electronic states", "method": {"name": "r²SCAN+rVV10, with Löwdin's projections of the states", "program": "our DFT code", "known_error": "In our tests on 61 crystals, our DFT code and VASP agreed within 0.05 eV on a centre and 1 point on a share nine times in ten, but another choice of orbitals often changes a share by 10 to 60% of itself, and typically moves a centre by 0.1 eV, or by 0.3 for an early metal's d and 0.7 for a metal's p."}, "notes": ["Our DFT code projects the states on free atoms' orbitals, made orthogonal by Löwdin's method, and our own script averages over energy, so counts and shares are approximate.", "A shell's centre is the mean energy of the middle 80% of its filled states, over all its element's atoms, and its marks are the means around their 10% and 90% points. Its count includes its share of the bonds, so a formally empty shell has one too.", "Energies are from the valence-band top, and states are counted down to −17 eV. A shell may have gaps between its marks, so its centre is a mean and needn't be a level. Weight in a distant band can pull a mark far out, and the centre too.", "The shares of the highest filled and the lowest empty state are means over any states that are degenerate with them. Those within 0.3 eV can differ, since a flatter band nearby can outweigh that state.", "The rest of the states lies in shells that aren't named, such as most elements' outer s, or in no orbital, as between the atoms. Most metals' empty p shells aren't projected on, so their neighbours' counts and shares take in part of that weight.", "The empty d shell of Ba is projected on for the shares, and not for the counts.", "The d shell of Ba is wide enough to take in part of the neighbours' states, so its weight in the filled states can be too high.", "These states are calculated without spin–orbit coupling, which would split Ba 5p and Se 4p.", "The remaining notes are on the crystal's structure and ground state.", "The gap in r²SCAN+rVV10 is typically 20 to 30% too narrow, by our tests."], "caution": "The crystal's structure or ground state is in some doubt; see the notes after the results.", "structure": {"cell": {"a": 10.516, "b": 10.89, "c": 7.701}, "sites": [["Ba", "4a", 0, 0, 0], ["Ba", "4b", 0.25, 0.1855, 0.4419], ["Si", "4b", 0.25, 0.2772, 0.9598], ["Se", "4b", 0.25, 0.0911, 0.823], ["Se", "4b", 0.25, 0.4203, 0.7409], ["Se", "8c", 0.0703, 0.2917, 0.1252]], "relaxed_in": "r²SCAN+rVV10", "starting_structure": "a calculated one from the Open Quantum Materials Database"}, "values": {"filled_shells": {"Ba 5p": {"electrons_per_atom": 6.0, "centre_eV": -12.14, "lower_mark_eV": -12.8, "upper_mark_eV": -11.2}, "Si 3p": {"electrons_per_atom": 2.3, "centre_eV": null, "lower_mark_eV": null, "upper_mark_eV": -2.5}, "Se 4p": {"electrons_per_atom": 5.0, "centre_eV": -1.41, "lower_mark_eV": -4.0, "upper_mark_eV": -0.3}}, "shares_within_0.3_eV_of_the_valence_band_top_percent": {"Se 4p": 91, "Ba 5d": 6, "the rest": 3}, "shares_within_0.3_eV_of_the_conduction_band_bottom_percent": {"Ba 5d": 63, "Se 4p": 13, "Si 3p": 2, "the rest": 22}, "shares_of_the_highest_filled_state_percent": {"Se 4p": 93, "Ba 5d": 5, "the rest": 3}, "shares_of_the_lowest_empty_state_percent": {"Ba 5d": 42, "Se 4p": 20, "Si 3p": 1, "the rest": 37}}, "ground_state": {"method": "r²SCAN+rVV10", "program": "our DFT code", "energy_above_hull_meV_per_atom": 56, "magnetic_order": "none"}, "notes_on_the_results": {"notes": ["Part of Si 3p lies far down, among the s bands, which pull its lower mark down to −12.2 eV, and can pull its centre too, which comes out at −5.33 eV, so neither is given as a value.", "The highest energy at which Ba 5p holds most of the states is −11.76 eV, with no empty range between that and the next filled states.", "The remaining notes are on the crystal's structure and ground state.", "The crystal lies 56 meV per atom above another structure of this formula, one from the Materials Project in space group P2_1/m."]}, "run_times": {"this_property": ["Our DFT code, r²SCAN+rVV10 single point with density of states, 2 runs (14 atoms, 48 k-points, 486-point k-mesh for the density of states): 61 to 62 s each on 16 vCPUs (AMD EPYC).", "Of these, the runs added for the analysis of the shells (methods run: r²SCAN+rVV10) used 17 vCPU-minutes.", "Of these, the runs added for the analysis of the band edges (methods run: r²SCAN+rVV10) used 16 vCPU-minutes.", "A calculation may also rest on runs that weren't added for it."]}}